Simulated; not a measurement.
{"formula": "CaNi2P2", "space_group": "P-3m1", "property": "relaxed structure and formation energy", "method": {"name": "r²SCAN", "program": "dft", "known_error": "On compounds other than oxides and halides in our tests, it missed measured formation enthalpies by 0.06 eV per atom and volumes by 1.6% on average. Its competing phases and elements may have used any of our builds. Put on one zero, their energies agreed within 0.13 meV per atom in nine of ten, but about one magnetic run in fifty ended in another state."}, "notes": ["A learned potential took the relaxation's first steps, and DFT finished it. No distortion of lower symmetry was looked for, except any that an order of spins or orbitals brings, so the crystal may be unstable against one.", "The hull is built from a list of measured and predicted phases of these elements, in the same method. Most of those were relaxed by a learned potential and then loosely by DFT, which in a few left the potential's cell as it was.", "In our tests the cohesive energies of 22 transition metals missed by 0.4 eV per atom on average, and a compound carries its elements' errors in proportion.", "The states at the Fermi level are averaged over about 0.1 eV.", "The formation energy is relative to fcc Ca, ferromagnetic fcc Ni and black P (measured enthalpies usually start from red P or else from white P, which lies higher)."], "structure": {"cell": {"a": 3.759, "c": 6.555}, "sites": [["Ca", "1a", 0, 0, 0], ["Ni", "2d", "1/3", "2/3", 0.3751], ["P", "2d", "1/3", "2/3", 0.7087]], "relaxed_in": "r²SCAN", "before_relaxation": {"source": "a calculated one from the Alexandria database", "space_group": "P-3m1", "cell": {"a": 3.795, "c": 6.544}, "sites": [["Ca", "1a", 0, 0, 0], ["Ni", "2d", "1/3", "2/3", 0.3741], ["P", "2d", "1/3", "2/3", 0.7101]]}}, "values": {"formation_energy_eV_per_atom": -0.847, "energy_above_hull_meV_per_atom": 80, "cohesive_energy_eV_per_atom": 4.48, "band_gap_eV": 0.0, "states_at_fermi_level_per_eV_per_atom": 0.54, "unenhanced_sommerfeld_coefficient_mJ_per_K2_per_mol_of_atoms": 1.28, "density_g_per_cm3": 4.54, "volume_Å3_per_atom": 16.04, "magnetic_order": "none", "dimensions_of_bonding": 3, "is_polar": false, "nearest_neighbours_Å": {"Ni–P": 2.19, "Ca–P": 2.89}, "neighbours": {"Ca": "6 P at 2.89 Å [CaP₆ octahedron, angles 81 to 99°]", "Ni": "4 P (1 at 2.19 and 3 at 2.24 Å) and 3 Ni at 2.72 Å [NiP₄ tetrahedron, angles 104 to 114°]", "P": "4 Ni (1 at 2.19 and 3 at 2.24 Å) and 3 Ca at 2.89 Å"}, "shortest_distances_of_other_pairs_Å": {"Ca–Ni": 3.28, "Ca–Ca": 3.76}, "lowest_mixture_of_other_formulas": [{"formula": "Ca2Ni6P5", "space_group": "I4/mmm", "share_of_atoms": 0.867, "formation_energy_eV_per_atom": -0.823, "structure_is_from": "OQMD"}, {"formula": "CaP", "space_group": "P-62m", "share_of_atoms": 0.133, "formation_energy_eV_per_atom": -1.283, "structure_is_from": "the Materials Project"}], "energy_above_that_mixture_meV_per_atom": 38}, "notes_on_the_results": {"notes": ["Through its 6 P, Ca shares edges with 6 Ca and 6 Ni, and corners with 12 Ni. Through its 4 P, Ni shares edges with 3 Ca and 3 Ni, and corners with 6 Ca and 6 Ni (Ni–P–Ni 114°).", "The crystal lies 80 meV per atom above another structure of this formula, one from the Materials Project in space group I4/mmm. That structure has a formation energy of −0.927 eV per atom and 14.1 Å³ per atom, and is listed with 5 atoms in its primitive cell. On its own mesh of k-points, that structure's gap is zero in r²SCAN. The Materials Project or the COD lists a sample in that space group.", "No lower state came from starting with parallel or opposed spins."]}, "run_times": {"relaxation_and_ground_state": ["The learned potential PET-OMat, first guess at the structure, which DFT may not use (5 atoms): 6 s on 4 vCPUs (Intel Xeon).", "r²SCAN single point, 10 runs: from 7 s (5 atoms, 450 k-points, light settings) to 21 s (5 atoms, 450 k-points, spin-polarised, light settings) on 4 vCPUs (Intel Xeon), summing to 2.1 min.", "r²SCAN single point, 2 runs (10 atoms, 288 k-points, spin-polarised, light settings): 14 to 15 s each on 16 vCPUs (Intel Xeon).", "r²SCAN relaxation (5 atoms, 576 k-points, 5 steps): 16 s on 4 vCPUs (Intel Xeon).", "r²SCAN relaxation (5 atoms, 1,352 k-points, 4 steps): 4 s on 16 vCPUs (AMD EPYC).", "r²SCAN single point with band energies (5 atoms, 648 k-points, bands at 296 k-points): 15 s on 4 vCPUs (Intel Xeon).", "Together these used 20 vCPU-minutes."]}}